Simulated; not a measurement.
{"formula": "LiGa(NH2)4", "space_group": "P2_1", "property": "piezoelectric response", "method": {"name": "r²SCAN+rVV10, from the Berry phases and stresses of strained cells, the Born charges and the vibrations at Γ, at 0 K, with the response to a field in r²SCAN", "program": "dft", "known_error": "In our tests of r²SCAN on three crystals like wurtzite, d₃₃ was 2 to 20% from the measured one, and a soft crystal's coefficients, or those whose electrons' and atoms' parts largely cancel, can be much further off."}, "notes": ["The H nuclei's zero-point motion is left out, and can change the response greatly where a hydrogen bond is short or a group of atoms turns easily.", "The coefficients are the independent ones of one domain, in Voigt's notation, with x along a and y in the plane of a and b. e is for a held strain, and d for a free crystal. Both change sign in the inverted crystal.", "The remaining notes are on the crystal's structure and ground state.", "The gap in r²SCAN+rVV10 is typically 20 to 30% too narrow, by our tests."], "caution": "Some of these results are doubtful; see the notes after them.", "values": {"largest_longitudinal_e_C_per_m2": null, "largest_longitudinal_d_pC_per_N": null, "largest_shear_d_pC_per_N": null, "size_of_hydrostatic_d_pC_per_N": null, "largest_longitudinal_g_mV_m_per_N": null, "largest_thickness_coupling_k2_percent": null, "largest_shear_thickness_coupling_k2_percent": null, "largest_clamped_film_e31f_C_per_m2": null, "largest_harvesting_figure_GPa": null, "e_C_per_m2": null, "d_pC_per_N": null}, "structure": {"cell": {"a": 5.834, "b": 7.285, "c": 5.741, "beta": 103.85}, "sites": [["Li", "2a", 0.1173, 0, 0.3934], ["Ga", "2a", 0.3777, 0.2773, 0.65], ["N", "2a", 0.2382, 0.4879, 0.7594], ["N", "2a", 0.2409, 0.0613, 0.7626], ["N", "2a", 0.2459, 0.2539, 0.3113], ["N", "2a", 0.2841, 0.7793, 0.2825], ["H", "2a", 0.158, 0.0986, 0.8925], ["H", "2a", 0.113, 0.3463, 0.2558], ["H", "2a", 0.2484, 0.4864, 0.9386], ["H", "2a", 0.2206, 0.6612, 0.3386], ["H", "2a", 0.2147, 0.7814, 0.1019], ["H", "2a", 0.3191, 0.6066, 0.7314], ["H", "2a", 0.3726, -0.0228, 0.8502], ["H", "2a", 0.359, 0.2694, 0.2037]], "relaxed_in": "r²SCAN+rVV10", "starting_structure": "a calculated one from the Materials Project"}, "ground_state": {"method": "r²SCAN+rVV10", "program": "dft", "energy_above_hull_meV_per_atom": 6, "magnetic_order": "none"}, "notes_on_the_results": {"notes": ["The numbers that follow are only as calculated, and are too unsure to count as results. A small error in the forces would change the coefficients e by more than a quarter, mostly through the vibration at 105 cm⁻¹. That vibration's kinetic energy is 61% N and 25% H.", "Piezoelectric stress coefficients, with x along a and y in the plane of a and b: e₁₄ = 0.03, e₁₆ = −0.01, e₂₁ = 0.04, e₂₂ = −0.12, e₂₃ = 0.01, e₂₅ = −0.03, e₃₄ = 0.01 and e₃₆ = −0.04 C/m². Strain coefficients, for a free crystal, as calculated but too unsure to count: d₁₄ = 2.5, d₁₆ = −1.0, d₂₁ = 16.3, d₂₂ = −21.6, d₂₃ = 3.1, d₂₅ = −16.0, d₃₄ = 0.7 and d₃₆ = −3.3 pC/N.", "Elastic constants, with the atoms free and no field: C₁₁ = 31.4, C₁₂ = 18.9, C₁₃ = 4.1, C₂₂ = 21.2, C₂₃ = 7.8, C₃₃ = 31.9, C₄₄ = 11.4, C₅₅ = 7.0, C₆₆ = 12.5, C₁₅ = 4.9, C₂₅ = −0.2, C₃₅ = −0.7 and C₄₆ = −0.7 GPa.", "The longitudinal e is largest in size along b, at −0.12 C/m². Of that, −0.05 comes from the electrons with the atoms held, and −0.07 from the atoms' shifts, to which the vibration at 507 cm⁻¹ (42% N, 33% Li and 17% H, by kinetic energy) gives −0.11.", "The coupling k² of a plate's longitudinal thickness vibration is too unsure to count as a result, since a strain or a vibration is so soft that a small error in its stiffness would change it by more than a quarter. A shear thickness vibration's k² is too unsure to count as a result, since a small error in the forces would change it by more than a quarter.", "A clamped film's transverse coefficient e₃₁,f is too unsure to count as a result, since a small error in the forces would change it by more than a quarter.", "The strain coefficients d are too unsure to count one by one, since together they would change by more than a quarter with C₁₁, C₂₂, … C₆₆ each 1 GPa stiffer and the vibrations stiffer by their likely error. Most of that change comes from the vibrations, the lowest of which is at 56 cm⁻¹. So stiffened, the largest longitudinal d would be 6.3 pC/N, a plate's largest voltage coefficient g would be 156 mV m/N and the largest shear coefficient would be 8.5 pC/N. The hydrostatic coefficient, which is the polarisation that an equal pressure on all sides gives, is less sensitive, and is 2.1 pC/N in size. The least principal strain coefficient for a field along the polar axis is too unsure to count as a result, since a small error in the forces would change it by more than a quarter.", "Those oversensitive figures came out as follows: the longitudinal k² 1.6%, the shear k² 4.9%, e₃₁,f 0.16 C/m², e₃₁,f²/ε 0.6 GPa, the largest longitudinal d 21.6 pC/N, a plate's largest g 477.1 mV m/N, the largest shear coefficient 32.0 pC/N and the least principal strain coefficient −20.1 pC/N.", "The lowest vibration at Γ, at 56 cm⁻¹, is too near zero to tell whether the crystal would distort.", "The remaining notes are on the crystal's structure and ground state.", "The crystal lies 6 meV per atom above another structure of this formula, one from the Materials Project in space group P2_1/c."]}, "run_times": {"this_property": ["r²SCAN+rVV10 finite-difference Γ-point phonons with their ground state (28 atoms, 40 k-points): 3.9 min on 16 vCPUs (AMD EPYC).", "r²SCAN DFPT permittivity and Born charges with their ground state (28 atoms, 40 k-points, further k-points of its own for the field's response): 22 s on 16 vCPUs (AMD EPYC).", "r²SCAN+rVV10 single point with Berry-phase polarisation, 9 runs (28 atoms, 100 k-points): 8 to 10 s each on 16 vCPUs (AMD EPYC), summing to 80 s.", "Together these used 90 vCPU-minutes."]}}